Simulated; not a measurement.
{"formula": "SrMg10Zn2", "space_group": "Fmmm", "property": "plasma frequency and Fermi velocity", "method": {"name": "r²SCAN", "program": "The DFT code and BoltzTraP2 26.3.1", "known_error": "In our tests on 28 metals, its plasma frequencies missed the measured ones by 13% in the median and were mostly too high, most of all in the magnets Fe and FeSn, at 1.7 and 2.6 times the measured."}, "notes": ["BoltzTraP2 interpolated the bands from 6141 irreducible k-points. The sums over the Fermi surface are at 300 K, without spin–orbit coupling. The plasma frequency is Drude's, unscreened. All electrons are taken to have one mean free path λ, which isn't calculated. Correlations that make electrons heavier are left out."], "values": {"plasma_frequency_eV": 4.7, "rms_fermi_velocity_1e5_m_per_s": 7.07, "resistivity_times_mean_free_path_1e-16_ohm_m2": 17.0, "lowest_plasma_frequency_eV": 4.23, "highest_plasma_frequency_eV": 5.42, "resistivity_times_mean_free_path_along_best_axis_1e-16_ohm_m2": 14.3, "resistivity_times_mean_free_path_along_worst_axis_1e-16_ohm_m2": 19.3}, "structure": {"cell": {"a": 5.752, "b": 14.322, "c": 14.405}, "sites": [["Sr", "4a", 0, 0, 0], ["Mg", "8e", 0.25, 0.25, 0], ["Mg", "16m", 0, 0.1046, 0.3853], ["Mg", "16m", 0, 0.1697, 0.1813], ["Zn", "8d", 0.25, 0, 0.25]], "relaxed_in": "r²SCAN", "starting_structure": "a calculated one from the Alexandria database"}, "ground_state": {"method": "r²SCAN", "program": "dft", "energy_above_hull_meV_per_atom": 20, "magnetic_order": "none"}, "notes_on_the_results": {"notes": ["The plasma frequency is 5.42 eV along a, 4.36 along b and 4.23 along c, with a root mean square of 4.70. On their own k-mesh, these sums have 0.39 states per eV and atom at the Fermi level.", "The resistivity times λ is 14.3 × 10⁻¹⁶ Ω m² along a, 18.4 along b and 19.3 along c, with a harmonic mean of 17.0."]}, "run_times": {"this_property": ["r²SCAN single point with band energies, 13 runs (13 atoms, 160 k-points): from 11 s (bands at 57 k-points) to 71 s (bands at 2,178 k-points) on 16 vCPUs (AMD EPYC), summing to 6.7 min.", "BoltzTraP2, band interpolation and Boltzmann transport, 5 runs (13 atoms, 7 bands): from 7 s (57 irreducible k-points) to 38 s (2,178 irreducible k-points) on 4 vCPUs (AMD EPYC), summing to 76 s.", "BoltzTraP2, band interpolation and Boltzmann transport (13 atoms, 7 bands, 6,141 irreducible k-points): 1.9 min on 32 vCPUs (AMD EPYC).", "Together these used 2.9 vCPU-hours."]}}